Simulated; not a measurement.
{"formula": "Sr2MnFeO6", "space_group": "Fm-3m", "property": "plasma frequency and Fermi velocity", "method": {"name": "r²SCAN+U (U = 1.7 eV on Mn and 2.5 eV on Fe)", "program": "The DFT code and BoltzTraP2 26.3.1", "known_error": "In our tests on 28 metals, its plasma frequencies missed the measured ones by 13% in the median and were mostly too high, most of all in the magnets Fe and FeSn, at 1.7 and 2.6 times the measured."}, "notes": ["BoltzTraP2 interpolated the bands from 165 irreducible k-points. The sums over the Fermi surface are at 300 K, without spin–orbit coupling. The plasma frequency is Drude's, unscreened. All electrons are taken to have one mean free path λ, which isn't calculated. Correlations that make electrons heavier are left out.", "These figures depend on the U, and this method can leave a real Mott insulator metallic.", "These are the figures of the magnetic order that is given, and can change much with that order.", "The remaining notes are on the crystal's structure and ground state.", "r²SCAN+U can choose the wrong magnetic order, or give one to a crystal that really has none."], "caution": "The crystal's structure or ground state is in some doubt; see the notes after the results.", "structure": {"cell": {"a": 7.695}, "sites": [["Sr", "8c", 0.25, 0.25, 0.25], ["Mn", "4a", 0, 0, 0], ["Fe", "4b", 0.5, 0.5, 0.5], ["O", "24e", 0.2482, 0, 0]], "relaxed_in": "r²SCAN+U (U = 1.7 eV on Mn and 2.5 eV on Fe)", "starting_structure": "a calculated one from the Alexandria database"}, "values": {"plasma_frequency_eV": 3.25, "rms_fermi_velocity_1e5_m_per_s": 3.8, "resistivity_times_mean_free_path_1e-16_ohm_m2": 20.6, "spin_polarisation_of_current_percent": 71}, "ground_state": {"method": "r²SCAN+U", "program": "dft", "energy_above_hull_meV_per_atom": 26, "magnetic_order": "ferromagnetic"}, "notes_on_the_results": {"notes": ["The mean plasma frequency is 3.01 eV for the majority spin and 1.24 eV for the minority spin, which add in squares. In these sums the two spins have 0.12 and 0.20 states per eV and atom, with root-mean-square velocities of 5.66 and 1.84 × 10⁵ m/s. With one relaxation time, the current's spin polarisation is 71%, in favour of the majority spin.", "The remaining notes are on the crystal's structure and ground state.", "The crystal comes out as a metal with its U, which suits insulators: a U favours moments, and an order of charges or orbitals that would open a gap can be missed."]}, "run_times": {"this_property": ["r²SCAN+U single point with band energies (10 atoms, 1,024 k-points, bands at 35 k-points, spin-polarised): 24 s on 4 vCPUs (AMD EPYC).", "r²SCAN+U single point with band energies, 4 runs (10 atoms, 1,024 k-points, spin-polarised): from 8 s (bands at 72 k-points) to 25 s (bands at 320 k-points) on 16 vCPUs (AMD EPYC), summing to 72 s.", "BoltzTraP2, band interpolation and Boltzmann transport, 3 runs (10 atoms, 11 bands): from 6 s (72 irreducible k-points) to 7 s (165 irreducible k-points) on 4 vCPUs (AMD EPYC), summing to 20 s.", "Together these used 22 vCPU-minutes."]}}